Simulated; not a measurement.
{"formula": "LuPdIn", "space_group": "P-62m", "property": "plasma frequency and Fermi velocity", "method": {"name": "r²SCAN", "program": "The DFT code and BoltzTraP2 26.3.1", "known_error": "In our tests on 28 metals, its plasma frequencies missed the measured ones by 13% in the median and were mostly too high, most of all in the magnets Fe and FeSn, at 1.7 and 2.6 times the measured."}, "notes": ["BoltzTraP2 interpolated the bands from 247 irreducible k-points. The sums over the Fermi surface are at 300 K, without spin–orbit coupling. The plasma frequency is Drude's, unscreened. All electrons are taken to have one mean free path λ, which isn't calculated. Correlations that make electrons heavier are left out."], "caution": "The crystal's structure or ground state is in some doubt; see the notes after the results.", "values": {"plasma_frequency_eV": 4.03, "rms_fermi_velocity_1e5_m_per_s": 4.23, "resistivity_times_mean_free_path_1e-16_ohm_m2": 15.2, "lowest_plasma_frequency_eV": 3.35, "highest_plasma_frequency_eV": 5.13, "resistivity_times_mean_free_path_along_best_axis_1e-16_ohm_m2": 9.49, "resistivity_times_mean_free_path_along_worst_axis_1e-16_ohm_m2": 21.9}, "structure": {"cell": {"a": 7.716, "c": 3.617}, "sites": [["Lu", "3f", 0.4033, 0, 0], ["Pd", "1a", 0, 0, 0], ["Pd", "2d", "1/3", "2/3", 0.5], ["In", "3g", 0.7334, 0, 0.5]], "relaxed_in": "r²SCAN", "starting_structure": "a calculated one from the Materials Project"}, "ground_state": {"method": "r²SCAN", "program": "dft", "energy_above_hull_meV_per_atom": 0, "magnetic_order": "none"}, "notes_on_the_results": {"notes": ["The plasma frequency is 3.35 eV in the ab plane and 5.13 along c, with a root mean square of 4.03. On their own k-mesh, these sums have 0.72 states per eV and atom at the Fermi level.", "The resistivity times λ is 21.9 × 10⁻¹⁶ Ω m² in the ab plane and 9.49 along c, with a harmonic mean of 15.2.", "The remaining notes are on the crystal's structure and ground state.", "Learned potentials relaxed some other structures of this formula and put them higher, and DFT didn't calculate them, so one may still be lower."]}, "run_times": {"this_property": ["r²SCAN single point with band energies (9 atoms, 275 k-points, bands at 49 k-points): 31 s on 4 vCPUs (AMD EPYC).", "r²SCAN single point with band energies, 4 runs (9 atoms, 275 k-points): from 20 s (bands at 120 k-points) to 27 s (bands at 320 k-points) on 16 vCPUs (AMD EPYC), summing to 93 s.", "BoltzTraP2, band interpolation and Boltzmann transport, 3 runs (9 atoms, 6 bands): from 6 s (49 irreducible k-points) to 8 s (247 irreducible k-points) on 4 vCPUs (AMD EPYC), summing to 21 s.", "Together these used 28 vCPU-minutes."]}}